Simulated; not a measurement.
{"formula": "CoBe5", "space_group": "F-43m", "property": "surface energy and work function", "of": {"face": "(1 1 1)", "terminations": ["Be, with Be at 0.42 Å and Co at 0.83 Å beneath it as cut", "3 Be, with Co at 1.25 Å beneath it as cut"]}, "method": {"name": "r²SCAN on a slab", "program": "dft", "known_error": "In our r²SCAN tests on four faces of Fe and Ni, work functions were 0.25 to 1.0 eV too low, and Fe's mean surface energy matched measurement; other magnets' are untested."}, "notes": ["The slab was started in the crystal's magnetic order, and no other was tried at the face.", "The surface stress is rough: in our test on one face of a metal, it went from 0.8 to 1.9 N/m with the mesh and the thickness.", "The cut breaks 62.6 Be–Be (2.05 to 2.39 Å) and 27.8 Co–Be (2.39 to 2.50 Å) bonds per nm², for the two new faces together.", "The slab's two sides differ, so its energy and stress are their means, and any pair of numbers is in the order of the terminations.", "The slab is bare and stoichiometric. A learned potential (PET-OMat) chose its cut and starting positions, from which r²SCAN relaxed it, with its middle held. A reconstruction may have been missed, and no other thickness was tried.", "The remaining notes are on the crystal's structure and ground state.", "r²SCAN puts the magnetic metals Cr, Fe and Co too low in energy beside many of their compounds, so one that has been made can seem unstable, most of all where that element is among its competing phases."], "caution": "Some of these results are doubtful; see the notes after them.", "structure": {"cell": {"a": 5.763}, "sites": [["Co", "4a", 0, 0, 0], ["Be", "4c", 0.25, 0.25, 0.25], ["Be", "16e", 0.6257, 0.6257, 0.6257]], "relaxed_in": "r²SCAN", "starting_structure": "a calculated one from the Materials Project", "slab": {"atoms": 24, "thickness_A": 13.3, "surface_cell": {"a": 4.07, "b": 4.07, "gamma": 120.0}}}, "values": {"mean_surface_energy_J_per_m2": 2.3, "work_function_eV": [5.09, 4.59], "mean_tensile_surface_stress_averaged_over_directions_N_per_m": -0.1, "outer_atoms_move_out_from_slab_middle_A": [{"Be": -0.3}, {"Be": -0.16}]}, "ground_state": {"method": "r²SCAN", "program": "dft", "energy_above_hull_meV_per_atom": 10, "magnetic_order": "ferromagnetic", "kind_of_order_is_decided_in_this_method": false}, "notes_on_the_results": {"notes": ["Those differ slightly, which adds to the error of any difference between the runs, and can by itself fail a check.", "The remaining notes are on the crystal's structure and ground state.", "The magnetic order is undecided, since the lowest states are too close to rank with confidence. DFT often gives a metal weak moments that the real one lacks, so this one's may not be real."]}, "run_times": {"this_property": ["The learned potential PET-OMat, first guess at the structure, which DFT may not use (6 atoms): 7 s on 4 vCPUs (AMD EPYC).", "The learned potential PET-OMat, screening and relaxations of candidate slabs, 3 runs (at most 96 atoms): from 64 s (1 face) to 3.7 min (7 faces) on 16 vCPUs (AMD EPYC), summing to 6.0 min.", "r²SCAN relaxation in a fixed cell, 5 runs (spin-polarised, cell with vacuum): from 28 s (24 atoms, 81 k-points, 5 steps) to 57 s (48 atoms, 45 k-points, 5 steps) on 16 vCPUs (AMD EPYC), summing to 3.2 min.", "r²SCAN single point, 8 runs (spin-polarised): from 20 s (24 atoms, 196 k-points, cell with vacuum) to 76 s (48 atoms, 98 k-points, cell with vacuum) on 16 vCPUs (AMD EPYC), summing to 7.0 min.", "r²SCAN single point, 3 runs (6 atoms, spin-polarised): from 80 s (3,920 k-points) to 2.8 min (4,480 k-points) on 4 vCPUs (Intel Xeon), summing to 5.6 min.", "r²SCAN relaxation in a fixed cell (30 atoms, 63 k-points, spin-polarised, cell with vacuum, 5 steps): 4.0 min on 16 vCPUs (AMD EPYC).", "Together these used 5.7 vCPU-hours.", "These runs were for 6 cuts of its faces together."]}}